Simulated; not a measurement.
{"title": "Hydrogen abstraction by a radical, on α-cristobalite SiO₂(101) with 4.9 single silanols per nm²: first AlMe₂Cl monomer binds at O–H and loses Me as CH₄; and in this step the radical H takes a hydrogen from the grafted group's Me", "sort": "hydrogen abstraction by a radical", "process": "Steps of this sort occur in a plasma's half-cycle of atomic layer deposition. These molecules and this surface are one of many combinations that were calculated for comparison, and need not be a working process.", "equation": "O–AlMeCl* + H → O–AlCl(CH₂)* + H₂", "notation": "A star marks what is bound to the surface. The atoms before a grafted atom count the surface's hydrogens that its ligands have taken, and it may be bonded to more. Me is methyl.", "surface": "α-cristobalite SiO₂(101) with 4.9 single silanols per nm², carrying the product of O–H* + AlMe₂Cl → O–AlMeCl* + CH₄. Its Al atom is bonded to one O and one OH of the face's own", "molecules": ["AlMe₂Cl, chlorodimethylaluminium (DMAC)", "H, hydrogen atom"], "series": [{"series": "on several surfaces: first AlMe₂Cl monomer binds at X–H and loses Me as CH₄; and in this step the radical H takes a hydrogen from the grafted group's Me", "what_changes": "the surface", "here": "α-cristobalite SiO₂(101) with 4.9 single silanols per nm²"}, {"series": "on α-cristobalite SiO₂(101) with 4.9 single silanols per nm²: first a precursor of Al binds at O–H and loses Me as CH₄; and in this step the radical H takes a hydrogen from the grafted group's Me", "what_changes": "the rest of the precursor", "here": "AlMe₂Cl monomer"}, {"series": "on α-cristobalite SiO₂(101) with 4.9 single silanols per nm²: first AlMe₂Cl monomer binds at O–H and loses Me as CH₄; and in this step the radical R takes a hydrogen from the grafted group's Me", "what_changes": "the radical R", "here": "H"}], "method": {"slab": "The slab was cut from the bulk crystal, with two sheets of tetrahedra. Its lowest layers are held at the bulk's places, and their cut bonds are capped with H. Its top was annealed with the learned potential PET-MAD-S 1.6, and r²SCAN+rVV10 then chose among several forms. The cell has r²SCAN+rVV10's own lattice constants. For this record DFT relaxed all but the 40 held atoms of the slab's 117 (AlSi₃₂CH₁₈O₆₄Cl), in a periodic cell of 12.86 by 12.86 Å at 99° (1.63 nm²) that is 25 Å high. Any DFT that went into making the slab beforehand, as for its lattice constants, was done in our DFT code, another plane-wave PAW code.", "dft": "Plane-wave PAW DFT in VASP 6.6.1, with a cutoff of 500 eV, the Γ point alone, Gaussian smearing of 0.01 eV and a dipole correction. Each gas is one molecule in a box, at the same cutoff. The PAW datasets are VASP's Al, C_GW_new, Cl_h, H_GW, O_GW_new and Si, whose projectors are applied in real space on slabs. Structures were converged on r²SCAN+rVV10's own forces, to 0.03 eV/Å unless a doubt says otherwise, by our optimiser, in which a learned potential only chooses the next point. Each energy is then a single point from a fresh start, with its total moment held at a whole number. Where a closed shell on a slab had orbitals that polarise easily, or a narrow gap, a start with opposed moments was tried too, and a triplet if that won, if the gap was narrow or, in r²SCAN+rVV10, if one atom had filled and empty levels close together. A molecule with a small gap was tried at other total moments. Other methods began from r²SCAN+rVV10's moments, and on a slab kept an open shell's total. The lowest state is given, and that search can miss a lower one. The values in HSE06-D3(BJ), rev-vdW-DF2 and RPBE are such single points on r²SCAN+rVV10's structures, and not those methods' own minima or saddles. RPBE has no dispersion term, so can put a state that dispersion binds, as it does a large adsorbed molecule, far too high. Short launches in RPBE start each run, seed its spins, and print the charges of r²SCAN+rVV10's orbitals, which they then hold still. Their energies and forces, of which VASP can warn, aren't used.", "search": "The radical was set down by rule at the 2 most open sites, and the path was sought in DFT from there, with no wider search. Each saddle has a negative curvature in DFT, and was followed down on both sides. Another path, or another reaction altogether, may exist.", "zero_point_terms": "They are harmonic, from the vibrations of 6 atoms at and around the reacting bonds, with all the others held. Each is for r²SCAN+rVV10's own states, and needn't suit a method whose value is between others. DFT's are from central differences of 0.03 Å, which soften the turning of an X–H, so that a free H₂'s or HF's reads up to about 200i cm⁻¹. "}, "known_errors": ["This sort of step hasn't been checked against measurements. Where 17 of our saddles' energies from the gas were set against experiments, mostly for small molecules on silicon and metals, r²SCAN+rVV10 was off by 0.38 eV on average (70% of their mean size), and too low in 16. On the same structures the error was 0.30 eV (55%) in rev-vdW-DF2, 0.28 eV (51%) in RPBE. These checks, and any counts of repeated searches, are from calculations in our DFT code, another code. On our DFT code's structures for 81 cases, VASP's barriers and energies differed from that code's by a mean 0.016 eV in r²SCAN+rVV10 (1.4% of their mean size), by 0.009 eV or less in HSE06-D3(BJ) and RPBE (under 1%), and by 0.031 eV in rev-vdW-DF2 (3%). In the 38 quickest of 64 cases that were repeated whole, r²SCAN+rVV10's values differed by a median 0.013 eV (1%). But three of those searches ended with another path or site, and had values up to fourfold, or 1.5 eV, apart.", "In our DFT code, a finer k-mesh moved barriers and reaction energies by under 0.01 eV on average (under 1%), and by 0.17 eV at most.", "Energies are electronic ones, extrapolated to no smearing, with no zero-point, thermal or entropy terms and no spin–orbit coupling. They hold for this slab and coverage, and the slab's size wasn't varied for this case."], "reacting_bonds": {"site_and_mechanism": "from a CH₃ bonded to one Al", "bonds_to_form": ["H118–H115"], "bonds_to_break": ["C113–H115"]}, "outcome": "One saddle was found on the path.", "values": [{"quantity": "barrier", "definition": "The energy of the saddle less that of the path's start.", "eV": {"r²SCAN+rVV10": 0.16, "HSE06-D3(BJ)": 0.27, "rev-vdW-DF2": 0.1, "RPBE": 0.16}, "agreement": "The slab's 3 methods with dispersion span 0.17 eV, or 106% of r²SCAN+rVV10's value.", "zero_point_term_to_add_eV": {"r²SCAN+rVV10": -0.05}}, {"quantity": "saddle's energy from the gas", "definition": "The energy of the saddle less that of the reactants apart. It's negative where the saddle lies below the gas's level.", "eV": {"r²SCAN+rVV10": 0.08, "HSE06-D3(BJ)": 0.24, "rev-vdW-DF2": 0.04, "RPBE": 0.2}, "agreement": "The slab's 3 methods with dispersion agree on the sign, and span 0.20 eV. RPBE, without dispersion, has the same sign as r²SCAN+rVV10.", "zero_point_term_to_add_eV": {"r²SCAN+rVV10": -0.02}}, {"quantity": "reverse barrier", "definition": "The energy of the saddle less that of the path's end.", "eV": {"r²SCAN+rVV10": 0.36, "HSE06-D3(BJ)": 0.36, "rev-vdW-DF2": 0.3, "RPBE": 0.36}, "agreement": "The slab's 3 methods with dispersion span 0.06 eV, or 17% of r²SCAN+rVV10's value.", "zero_point_term_to_add_eV": {"r²SCAN+rVV10": -0.03}}, {"quantity": "largest rise", "definition": "Each method's own largest rise from one state to a later one, between the reactants and the products, among the states that it calculated. In r²SCAN+rVV10 it's from the path's start to the saddle.", "eV": {"r²SCAN+rVV10": 0.16, "HSE06-D3(BJ)": 0.27, "rev-vdW-DF2": 0.1, "RPBE": 0.2}, "agreement": "The slab's 3 methods with dispersion span 0.17 eV, or 106% of r²SCAN+rVV10's value.", "zero_point_term_to_add_eV": {"r²SCAN+rVV10": -0.05}}, {"quantity": "adsorption energy", "definition": "The energy of the path's start less that of the reactants apart. It's negative where the gas binds, before it reacts. That state is only where the aimed path led, and no other place was searched.", "eV": {"r²SCAN+rVV10": -0.08, "HSE06-D3(BJ)": -0.03, "rev-vdW-DF2": -0.07, "RPBE": 0.04}, "agreement": "The slab's 3 methods with dispersion agree on the sign, and span 0.05 eV. RPBE, without dispersion, has the opposite sign to r²SCAN+rVV10.", "zero_point_term_to_add_eV": {"r²SCAN+rVV10": 0.04}}, {"quantity": "reaction energy", "definition": "The energy of the products apart less that of the reactants apart. It's negative where the step releases energy. The surface after was relaxed from this path's end, and may not be in its lowest form.", "eV": {"r²SCAN+rVV10": -0.19, "HSE06-D3(BJ)": 0.0, "rev-vdW-DF2": -0.19, "RPBE": -0.17}, "agreement": "The slab's 3 methods with dispersion span 0.19 eV, or 100% of r²SCAN+rVV10's value. RPBE, without dispersion, has the same sign as r²SCAN+rVV10.", "zero_point_term_to_add_eV": {"r²SCAN+rVV10": -0.09}}, {"quantity": "reaction energy before anything leaves", "definition": "The energy of the path's end less that of the reactants apart.", "eV": {"r²SCAN+rVV10": -0.28, "HSE06-D3(BJ)": -0.11, "rev-vdW-DF2": -0.26, "RPBE": -0.16}, "agreement": "The slab's 3 methods with dispersion agree on the sign, and span 0.17 eV, or 61% of r²SCAN+rVV10's value. RPBE, without dispersion, has the same sign as r²SCAN+rVV10.", "zero_point_term_to_add_eV": {"r²SCAN+rVV10": 0.01}}, {"quantity": "desorption energy of what leaves", "definition": "The energy of the products apart less that of the path's end. It includes the surface's relaxation afterwards, and no barrier to it was searched for.", "eV": {"r²SCAN+rVV10": 0.08, "HSE06-D3(BJ)": 0.11, "rev-vdW-DF2": 0.07, "RPBE": -0.01}, "agreement": "The slab's 3 methods with dispersion agree on the sign, and span 0.04 eV.", "zero_point_term_to_add_eV": {"r²SCAN+rVV10": -0.11}}], "rate_constants": {"about": "log₁₀ of rates in s⁻¹ over one saddle at one site, by harmonic transition-state theory. Each takes its method's energies, and r²SCAN+rVV10's quantum vibrations of the atoms that the zero-point terms cover, with those under 50 cm⁻¹ raised to that. The spread is that of the methods with dispersion. It isn't the whole error, since tunnelling, other paths, anharmonic motion and the other atoms' entropy are left out. None is given where a barrier is too low for the theory, or from a molecule that the method binds by under 3kT. They haven't been checked against measurements, and aren't rates of growth or etching.", "tables": [{"of": "From the gas over the saddle. It's for a free site and an ideal gas at 1 Torr, and holds while adsorbed molecules mostly desorb again. None is given where they would mostly fill the site.", "rates": [{"celsius": 100, "log10_per_second": {"r²SCAN+rVV10": 3.8, "HSE06-D3(BJ)": 1.6, "rev-vdW-DF2": 4.4, "RPBE": 2.1}, "spread_in_decades": 2.8}, {"celsius": 200, "log10_per_second": {"r²SCAN+rVV10": 3.9, "HSE06-D3(BJ)": 2.1, "rev-vdW-DF2": 4.3, "RPBE": 2.5}, "spread_in_decades": 2.2}, {"celsius": 300, "log10_per_second": {"r²SCAN+rVV10": 3.9, "HSE06-D3(BJ)": 2.5, "rev-vdW-DF2": 4.3, "RPBE": 2.8}, "spread_in_decades": 1.8}, {"celsius": 400, "log10_per_second": {"r²SCAN+rVV10": 3.9, "HSE06-D3(BJ)": 2.7, "rev-vdW-DF2": 4.2, "RPBE": 3.0}, "spread_in_decades": 1.5}]}]}, "notes": ["A separate search over sites and conformers found no product of this equation alone that lies more than 0.05 eV below this path's.", "HSE06-D3(BJ)'s exact exchange is on VASP's coarser grid (PRECFOCK = Fast). "], "states": {"about": "All of these are r²SCAN+rVV10's, unless a key names another method. An atom's number is its place in the cell, and a bonded neighbour is any atom within about 1.3 times the sum of the covalent radii, which at a saddle can be a mere contact. Energies count from the surface before the step, with any arriving gas far away. An imaginary wavenumber is from DFT's curvature along a direction that the optimiser's model gave, so its size is roughly a lower limit. Stiff vibrations are the harmonic ones above 1300 cm⁻¹, of the atoms around the reacting bonds alone. An atom's moment is that within its Voronoi cell. A slab's gap and edges are those of the whole thin slab at its k-points, surface states and underside included, so they aren't the material's own. Where a molecule has no bound empty level, its LUMO is a state of its box. The dipole is the whole cell's, and is positive where its positive end is on top. Bader's charges are from VASP's smooth valence density, in basins that critic2 found, and in tests lay up to 0.23 e from those of our DFT code (about 6% of Si's, and 10% of H's). ", "in_order": [{"state": "the surface before the step", "is": "a minimum", "lengths_Å": {"C113–H115": 1.1}, "stiff_vibrations_per_cm": [1439, 1440, 3009, 3088, 3090], "bonded_neighbours_Å": {"C113": "H114 1.09, H116 1.10, H115 1.10, Al112 1.93", "H115": "C113 1.10"}, "bader_charges_e": {"C113": -0.7, "H115": -0.05}, "gap_eV": {"r²SCAN+rVV10": 5.51, "HSE06-D3(BJ)": 6.39}, "band_edges_from_the_vacuum_eV": {"r²SCAN+rVV10": {"highest_filled": -7.32, "lowest_empty": -1.82}, "HSE06-D3(BJ)": {"highest_filled": -7.99, "lowest_empty": -1.6}}, "dipole_e_Å": -0.3}, {"state": "the arriving gas", "is": "an atom of H", "bonded_neighbours_Å": {"H118": "none"}, "bader_charges_e": {"H118": 0.0}, "moments_muB": {"molecule": 1.0, "H118": 1.0}}, {"state": "the path's start", "is": "a minimum", "energy_eV": -0.08, "lengths_Å": {"H118–H115": 2.91, "C113–H115": 1.1}, "stiff_vibrations_per_cm": [1438, 1440, 3004, 3075, 3094], "bonded_neighbours_Å": {"C113": "H116 1.09, H114 1.10, H115 1.10, Al112 1.93", "H115": "C113 1.10", "H118": "none"}, "bader_charges_e": {"C113": -0.62, "H115": -0.07, "H118": 0.03}, "moments_muB": {"cell": 1.0, "H118": 0.9}, "gap_eV": {"r²SCAN+rVV10": 3.29, "HSE06-D3(BJ)": 5.01}, "dipole_e_Å": -0.21}, {"state": "the saddle", "is": "a saddle", "energy_eV": 0.08, "lengths_Å": {"H118–H115": 0.96, "C113–H115": 1.33}, "angles_deg": {"C113–H115–H118": 177}, "imaginary_wavenumber_per_cm": 861, "stiff_vibrations_per_cm": [1366, 1560, 3075, 3153], "bonded_neighbours_Å": {"C113": "H114 1.09, H116 1.09, H115 1.33, Al112 1.94", "H115": "H118 0.96, C113 1.33", "H118": "H115 0.96"}, "bader_charges_e": {"C113": -0.81, "H115": 0.08, "H118": -0.12}, "moments_muB": {"cell": 1.0, "H118": 0.43, "C113": 0.37}, "gap_eV": {"r²SCAN+rVV10": 2.35, "HSE06-D3(BJ)": 3.08}, "dipole_e_Å": -0.18}, {"state": "the path's end", "is": "a minimum", "energy_eV": -0.28, "lengths_Å": {"H118–H115": 0.75, "C113–H115": 2.82}, "stiff_vibrations_per_cm": [1374, 3090, 3173, 4265], "bonded_neighbours_Å": {"C113": "H114 1.09, H116 1.09, Al112 1.92", "H115": "H118 0.75", "H118": "H115 0.75"}, "bader_charges_e": {"C113": -0.83, "H115": 0.01, "H118": 0.01}, "moments_muB": {"cell": 1.0, "C113": 0.75}, "gap_eV": {"r²SCAN+rVV10": 3.14, "HSE06-D3(BJ)": 3.87}, "dipole_e_Å": -0.21}, {"state": "the surface after the step", "is": "a minimum", "stiff_vibrations_per_cm": [1375, 3085, 3165], "bonded_neighbours_Å": {"C113": "H116 1.09, H114 1.09, Al112 1.92"}, "bader_charges_e": {"C113": -0.75}, "moments_muB": {"cell": 1.0, "C113": 0.76}, "gap_eV": {"r²SCAN+rVV10": 3.15, "HSE06-D3(BJ)": 3.88}, "band_edges_from_the_vacuum_eV": {"r²SCAN+rVV10": {"highest_filled": -6.1, "lowest_empty": -2.95}, "HSE06-D3(BJ)": {"highest_filled": -6.6, "lowest_empty": -2.72}}, "dipole_e_Å": -0.3}, {"state": "the leaving gas", "is": "a molecule of H₂", "lengths_Å": {"H118–H115": 0.74}, "stiff_vibrations_per_cm": [4382], "bonded_neighbours_Å": {"H115": "H118 0.74", "H118": "H115 0.74"}, "bader_charges_e": {"H115": 0.0, "H118": 0.0}, "homo_lumo_gap_eV": {"r²SCAN+rVV10": 10.86, "HSE06-D3(BJ)": 11.46}}]}, "structures": {"about": "Positions in Å of the reacting groups and the atoms that hold them, with the vacuum along +z. The slab is periodic in its plane, so two bonded atoms may be printed a cell apart. The minima and saddles are r²SCAN+rVV10's.", "the path's start": "Al112 2.91 11.42 15.05; C113 3.23 9.96 16.27; H114 2.36 9.81 16.92; H115 4.08 10.14 16.93; H116 3.41 9.01 15.75; H118 6.62 10.09 15.51", "the saddle": "Al112 2.92 11.40 15.03; C113 3.41 9.92 16.18; H114 3.28 10.00 17.26; H115 4.74 10.00 16.08; H116 3.27 8.89 15.85; H118 5.68 10.04 15.96", "the path's end": "Al112 2.90 11.41 15.03; C113 3.21 9.91 16.19; H114 3.18 9.98 17.28; H115 6.03 10.02 15.96; H116 3.37 8.89 15.85; H118 6.68 10.15 15.63"}, "run_times": ["search for the lowest product with the learned potential PET-MAD and D3(BJ), 2 runs (118 to 122 atoms): 332 to 595 s each on 16 vCPUs (AMD EPYC).", "first guesses at the step's saddles with the learned potential PET-MAD and D3(BJ) (122 atoms): 527 s on 16 vCPUs (AMD EPYC).", "relaxations with a learned potential, and not DFT (117 atoms): 47 s on one shared H100.", "checks of the proposed structures with the learned potential PET-MAD and D3(BJ) (122 atoms): 39 s on 8 vCPUs (Intel Xeon).", "r²SCAN+rVV10 relaxation in VASP, with the learned potential PET-MAD choosing the steps (112 atoms): 765 s on 16 vCPUs (AMD EPYC).", "r²SCAN+rVV10 single point in VASP, after a rough start in RPBE, 14 runs (112 to 118 atoms): 230 to 553 s each on 32 vCPUs (AMD EPYC, Intel Xeon).", "r²SCAN+rVV10 relaxation of a molecule in VASP, with the learned potential PET-MAD choosing the steps, 3 runs (1 to 10 atoms): 56 to 507 s each on 8 vCPUs (AMD EPYC, Intel Xeon).", "r²SCAN+rVV10 single point of a molecule in VASP, after a rough start in RPBE, 3 runs (1 to 10 atoms): 77 to 142 s each on 8 vCPUs (AMD EPYC, Intel Xeon).", "r²SCAN+rVV10 relaxation in VASP, with the learned potential PET-MAD choosing the steps, 10 runs (116 to 117 atoms): 294 to 14,186 s each on 32 vCPUs (AMD EPYC, Intel Xeon).", "r²SCAN+rVV10 search for saddles and their ends in VASP, with the learned potential PET-MAD choosing the steps (118 atoms): 8,726 s on 32 vCPUs (AMD EPYC).", "rev-vdW-DF2 single point of a molecule in VASP, after a rough start in RPBE, 2 runs (1 to 2 atoms): 34 to 63 s each on 8 vCPUs (AMD EPYC, Intel Xeon).", "RPBE single point of a molecule in VASP, after a rough start in RPBE, 2 runs (1 to 2 atoms): 19 to 33 s each on 8 vCPUs (AMD EPYC, Intel Xeon).", "HSE06-D3(BJ) single point of a molecule in VASP, after a rough start in RPBE, 2 runs (1 to 2 atoms): 27 to 40 s each on 8 vCPUs (AMD EPYC, Intel Xeon).", "rev-vdW-DF2 single point in VASP, after a rough start in RPBE, 5 runs (116 to 118 atoms): 192 to 1,671 s each on 16 vCPUs (AMD EPYC, Intel Xeon).", "RPBE single point in VASP, after a rough start in RPBE, 5 runs (116 to 118 atoms): 306 to 470 s each on 16 vCPUs (AMD EPYC, Intel Xeon).", "HSE06-D3(BJ) single point in VASP, after a rough start in RPBE, 5 runs (116 to 118 atoms): 729 to 1,125 s each on 32 vCPUs (AMD EPYC, Intel Xeon).", "r²SCAN+rVV10 force constants by finite differences in VASP, 5 runs (116 to 118 atoms): 2,127 to 5,999 s each on 32 vCPUs (AMD EPYC, Intel Xeon).", "r²SCAN+rVV10 force constants by finite differences in VASP, 2 runs (1 to 2 atoms): 274 to 332 s each on 8 vCPUs (AMD EPYC)."]}